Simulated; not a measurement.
{"material": "amorphous SiO₂/largely crystalline HfO₂ with an oxide layer of Sr, at 10.9×10¹⁴ cations/cm²", "family": "thinner and thicker dipole layers between amorphous silica and largely crystalline hafnia", "design": {"dopant": "Sr", "codopant": null, "share": 50, "cations": 12}, "added_cations_1e14_per_cm2": {"Sr": 10.88}, "method": "Learned potentials made this structure. NEP89 quenched the two films, and PET-MAD relaxed them, and then, with every mass set to 25 u, melted the middle of the stack at 5000 K, held it at 3200 K for 4.5 ps, cooled it to 1400 K in 9 ps and then to 100 K, and relaxed it. r²SCAN at 500 eV (PAW, Γ point, dipole correction) then relaxed it for up to 12 steps, towards 0.12 eV/Å. Atoms tagged 0 stayed where the potentials put them, and those tagged 2 moved as one body. The undoped stacks' and crystalline oxides' values were calculated beforehand in the DFT code, with the same PAW files. A threshold shift is the vacuum step of a blank, which is the same stack with a layer of HfO₂, less this stack's. The blank's layer has as many cations as this one. What HSE06 adds to the blank is taken from a blank with eight. No cell was tested for whether bonds still join the silica to the hafnia.", "check_against_measurements": "At this dose the method failed its check. With La, Al and Y, mean shifts from the blank were 0.37 V off, where predicting no shift gives 0.29, though the three came out in the measured order. From the stack with no layer, which wasn't the check's zero, they were 0.20 V off. The measured values were interpolated or scaled from other doses, and the other elements and quantities are unchecked at this one. Measured with Sr alone, in other stacks: the most negative of five caps of unknown dose (Kirsch et al., Applied Physics Letters, 2008), whose shifts were 0.25 to 0.6 V in size (Sivasubramani et al., VLSI Symposium 2007).", "limits": "There is no silicon channel, gate metal or fixed charge, and the layer was put at the interface by hand. The potentials have no explicit long-range electrostatics. PET-MAD's energies favour large dipoles more than r²SCAN's do, so it probably exaggerates differences between layers. The slab's free faces can set its gap. The melt's height is fixed by an assumed volume for each oxide, which the added thickness mostly repeats.", "note": "This is one small glass. Its step scatters from glass to glass by 0.6 to 1.2 V, depending on the layer, so only the mean of many is a prediction. A state's shares are as the DFT code divides it among the atoms, and another division would give other shares.", "zero_of_the_shifts": "The blank only adds HfO₂ to HfO₂, which should shift nothing, yet its vacuum step lies 0.41 ± 0.05 V from that of the stack with no layer, for an unknown cause. So the zero of these shifts is unsure by about that much, and those from the blank were mostly more negative than the measured ones.", "threshold_shift_of_all_cells_V": {"mean": -1.608, "standard_error": 0.092, "cells": 128, "mean_from_the_stack_with_no_layer": -1.198}, "r2SCAN": {"vacuum_step_hafnia_less_silica_eV": -0.492, "slab_gap_eV": 3.841, "highest_filled_state_shares": {"O": 0.9, "Si": 0.0, "Hf": 0.01, "Sr": 0.09}, "lowest_empty_state_shares": {"O": 0.65, "Si": 0.13, "Hf": 0.06, "Sr": 0.16}, "threshold_shift_V": -1.398, "largest_force_left_eV_per_angstrom": 0.401, "dopants": {"Sr": {"effective_coordination_number": 5.2, "oxygen_bond_angstrom": 2.516, "share_of_its_oxygens_on_Si": 0.34, "share_of_its_oxygens_on_Hf": 0.68}}, "Si_O_Si_bridges": 42, "oxygens_on_one_Si": 12, "O_O_bonds": 0}, "structure_from_the_learned_potentials": {"cell_angstrom": [10.5, 10.5, 30.0], "elements": "O Si O O O O O O Si Si O O O Si O O O Si O O Si O O O Si Si O Si Si Si Si O O O O O O Si Si O Si O Si O O O O O Si Si O O O Si O O O Si O O Si O Si O O Si Si O O O O O Hf O O O Hf O O O O O O O O O Hf O Hf O O O O O O O Hf O O O O O Hf O Hf O O O Hf O Hf Hf Hf O O O Hf O Hf Hf O O O Hf Hf O Hf O Hf O O Hf O O O Hf O Hf Hf Hf O Hf O O Sr O Sr Sr Sr Sr O Sr O Sr O Sr O O Sr Sr O O O O Sr O Sr O", "tags": "110000110001111101010001101100011000100010010101110001001001010101101000212111222211222212122122111221111212222212121111211221222122111112122111111111111111111111111111", "positions_angstrom": [[9.559, 4.187, 12.011], [0.723, 1.244, 9.15], [7.84, 9.416, 5.503], [8.157, 5.403, 7.292], [1.144, 0.239, 5.75], [3.814, 4.537, 5.49], [7.301, 9.742, 16.694], [6.645, 0.873, 9.625], [5.002, 1.686, 6.025], [2.759, 5.348, 6.453], [5.724, 2.92, 5.279], [4.189, 0.139, 9.473], [3.229, 3.137, 13.837], [2.5, 3.613, 15.252], [4.345, 4.424, 11.948], [3.385, 4.902, 15.86], [7.448, 3.324, 8.801], [8.561, 5.176, 11.174], [1.737, 1.59, 7.872], [3.435, 9.889, 11.934], [8.158, 5.497, 5.665], [0.932, 2.723, 5.552], [3.029, 6.828, 5.871], [9.118, 5.072, 9.659], [9.68, 8.008, 11.554], [9.995, 9.21, 8.555], [0.561, 7.532, 12.212], [0.242, 3.03, 11.671], [6.322, 9.556, 6.069], [4.019, 7.942, 6.487], [8.679, 4.283, 8.343], [5.17, 5.747, 9.889], [9.893, 8.481, 9.985], [1.177, 5.092, 6.352], [6.14, 9.698, 7.687], [0.122, 8.522, 5.507], [0.032, 1.961, 12.815], [4.744, 5.787, 8.349], [5.435, 4.437, 5.734], [9.903, 0.354, 8.605], [5.516, 4.441, 10.813], [5.652, 0.36, 5.409], [0.051, 3.935, 6.13], [7.012, 4.646, 11.402], [9.838, 3.474, 7.524], [5.274, 3.128, 9.927], [8.956, 8.503, 7.543], [1.678, 0.385, 10.166], [3.212, 0.448, 10.755], [6.224, 2.276, 8.92], [4.578, 7.365, 7.924], [5.369, 8.294, 5.655], [9.338, 4.465, 5.176], [6.496, 10.223, 15.317], [8.583, 6.984, 5.265], [2.973, 9.179, 6.396], [0.168, 2.473, 10.102], [1.333, 9.26, 6.354], [5.412, 1.902, 7.57], [1.688, 3.858, 11.775], [9.041, 8.372, 5.921], [5.968, 8.845, 10.255], [1.845, 1.586, 6.252], [8.969, 9.182, 12.372], [5.596, 4.886, 7.296], [3.143, 3.295, 12.243], [5.721, 10.01, 9.237], [3.397, 1.702, 5.842], [5.823, 8.936, 14.516], [3.217, 5.222, 8.036], [0.969, 8.95, 7.91], [6.674, 5.241, 5.035], [6.389, 7.627, 24.538], [3.787, 2.406, 21.334], [10.345, 5.888, 24.912], [6.213, 5.828, 20.457], [1.141, 8.91, 17.525], [8.985, 5.401, 21.244], [2.287, 9.384, 24.959], [5.092, 9.376, 24.908], [2.605, 4.129, 23.135], [10.386, 4.14, 22.948], [2.765, 9.445, 16.71], [9.24, 2.416, 21.305], [2.287, 5.878, 24.953], [7.861, 0.63, 23.148], [6.387, 0.627, 24.535], [7.533, 9.381, 24.965], [4.755, 4.168, 20.749], [10.392, 0.631, 22.952], [3.702, 9.194, 21.323], [10.337, 2.392, 24.902], [2.611, 0.629, 23.144], [6.206, 8.758, 19.945], [5.142, 7.621, 22.95], [7.864, 7.634, 23.154], [8.992, 0.18, 17.348], [6.415, 3.113, 20.402], [3.944, 0.681, 19.114], [5.135, 4.126, 22.942], [2.281, 2.383, 24.954], [8.334, 6.236, 18.6], [10.062, 0.605, 20.528], [5.251, 6.58, 17.096], [7.167, 5.694, 16.91], [10.394, 7.645, 22.959], [4.107, 4.381, 18.874], [7.858, 4.135, 23.142], [3.725, 5.878, 23.425], [7.528, 2.38, 24.954], [8.976, 5.884, 23.438], [1.138, 4.133, 24.532], [10.389, 5.879, 18.008], [5.14, 0.623, 22.947], [1.462, 6.941, 16.954], [5.09, 5.872, 24.904], [1.757, 7.672, 20.722], [3.289, 7.451, 19.304], [4.962, 7.53, 20.776], [3.252, 5.794, 17.725], [5.086, 2.379, 24.901], [0.351, 7.682, 19.19], [3.762, 5.915, 21.383], [1.143, 7.634, 24.542], [1.138, 0.633, 24.536], [9.746, 4.078, 19.103], [3.727, 9.38, 23.43], [7.533, 5.877, 24.963], [8.971, 2.384, 23.428], [1.15, 5.794, 20.919], [10.343, 9.392, 24.923], [3.722, 2.38, 23.424], [6.969, 4.048, 17.903], [8.454, 0.78, 19.18], [8.917, 9.706, 21.369], [7.763, 4.48, 19.786], [3.081, 7.46, 13.728], [6.383, 4.128, 24.53], [2.828, 0.688, 20.668], [8.98, 9.384, 23.442], [2.612, 7.632, 23.147], [0.197, 4.049, 20.904], [1.213, 2.063, 20.377], [0.283, 0.076, 18.496], [2.81, 7.628, 11.432], [9.377, 5.627, 16.335], [6.626, 0.652, 20.832], [0.917, 2.45, 17.772], [4.997, 6.348, 14.506], [9.813, 0.114, 14.056], [3.449, 1.924, 11.456], [1.004, 6.547, 14.518], [6.968, 5.012, 15.111], [8.395, 7.665, 20.443], [7.463, 0.517, 14.294], [6.7, 9.74, 12.267], [0.999, 4.112, 14.994], [5.238, 0.55, 15.922], [4.892, 2.45, 17.401], [3.491, 9.853, 14.444], [9.48, 1.693, 16.287], [8.624, 6.709, 11.624], [1.272, 9.75, 20.768], [1.565, 4.756, 18.212], [9.065, 3.628, 14.777], [2.717, 2.398, 16.272], [4.925, 9.212, 17.778], [10.191, 9.289, 16.252]]}, "structure_after_r2SCAN": {"cell_angstrom": [10.5, 10.5, 30.0], "elements": "O Si O O O O O O Si Si O O O Si O O O Si O O Si O O O Si Si O Si Si Si Si O O O O O O Si Si O Si O Si O O O O O Si Si O O O Si O O O Si O O Si O Si O O Si Si O O O O O Hf O O O Hf O O O O O O O O O Hf O Hf O O O O O O O Hf O O O O O Hf O Hf O O O Hf O Hf Hf Hf O O O Hf O Hf Hf O O O Hf Hf O Hf O Hf O O Hf O O O Hf O Hf Hf Hf O Hf O O Sr O Sr Sr Sr Sr O Sr O Sr O Sr O O Sr Sr O O O O Sr O Sr O", "tags": "110000110001111101010001101100011000100010010101110001001001010101101000212111222211222212122122111221111212222212121111211221222122111112122111111111111111111111111111", "positions_angstrom": [[9.646, 4.107, 11.963], [0.728, 1.233, 9.125], [7.84, 9.416, 5.503], [8.157, 5.403, 7.292], [1.144, 0.239, 5.75], [3.814, 4.537, 5.49], [8.033, 9.204, 16.294], [6.626, 0.842, 9.613], [5.002, 1.686, 6.025], [2.759, 5.348, 6.453], [5.724, 2.92, 5.279], [4.14, -0.028, 9.424], [3.501, 2.67, 13.58], [3.076, 3.214, 15.09], [4.427, 4.359, 11.921], [3.991, 4.545, 15.484], [7.448, 3.324, 8.801], [8.666, 5.145, 11.189], [1.737, 1.59, 7.872], [3.289, 9.955, 11.941], [8.158, 5.497, 5.665], [0.932, 2.723, 5.552], [3.029, 6.828, 5.871], [9.145, 5.057, 9.647], [10.216, 7.711, 11.427], [9.995, 9.21, 8.555], [1.109, 6.974, 11.589], [0.368, 3.028, 11.597], [6.322, 9.556, 6.069], [4.019, 7.942, 6.487], [8.679, 4.283, 8.343], [5.188, 5.754, 9.884], [9.847, 8.471, 9.967], [1.177, 5.092, 6.352], [6.14, 9.698, 7.687], [0.122, 8.522, 5.507], [0.198, 1.909, 12.685], [4.744, 5.787, 8.349], [5.435, 4.437, 5.734], [9.903, 0.354, 8.605], [5.59, 4.442, 10.794], [5.652, 0.36, 5.409], [0.051, 3.935, 6.13], [7.072, 4.73, 11.386], [9.838, 3.474, 7.524], [5.334, 3.138, 9.912], [8.956, 8.503, 7.543], [1.616, 0.286, 10.094], [3.146, 0.396, 10.672], [6.242, 2.254, 8.91], [4.578, 7.365, 7.924], [5.369, 8.294, 5.655], [9.338, 4.465, 5.176], [7.225, 9.851, 14.984], [8.583, 6.984, 5.265], [2.973, 9.179, 6.396], [0.261, 2.514, 10.031], [1.333, 9.26, 6.354], [5.412, 1.902, 7.57], [1.794, 3.857, 11.814], [9.041, 8.372, 5.921], [5.978, 8.825, 10.301], [1.845, 1.586, 6.252], [9.87, 8.819, 12.512], [5.596, 4.886, 7.296], [3.25, 3.176, 12.091], [5.708, 9.971, 9.255], [3.397, 1.702, 5.842], [6.487, 8.664, 14.093], [3.217, 5.222, 8.036], [0.969, 8.95, 7.91], [6.674, 5.241, 5.035], [7.031, 7.118, 24.184], [4.45, 1.928, 20.983], [10.987, 5.379, 24.558], [6.873, 5.323, 20.113], [1.858, 8.466, 17.238], [9.613, 4.868, 20.87], [2.929, 8.875, 24.605], [5.734, 8.867, 24.554], [3.248, 3.62, 22.781], [11.028, 3.631, 22.594], [3.484, 9.072, 16.486], [9.883, 1.91, 20.947], [2.93, 5.369, 24.599], [8.504, 0.121, 22.794], [7.03, 0.118, 24.181], [8.176, 8.872, 24.611], [5.418, 3.69, 20.392], [11.034, 0.122, 22.598], [4.358, 8.678, 20.977], [10.98, 1.882, 24.548], [3.253, 0.12, 22.79], [6.884, 8.243, 19.612], [5.784, 7.112, 22.596], [8.506, 7.125, 22.8], [9.684, -0.348, 17.048], [7.027, 2.618, 19.856], [4.73, 0.182, 18.872], [5.777, 3.617, 22.588], [2.924, 1.874, 24.6], [8.997, 5.809, 18.256], [10.724, 0.101, 20.206], [5.891, 6.242, 16.749], [7.824, 5.42, 16.521], [11.036, 7.136, 22.605], [4.782, 3.969, 18.528], [8.5, 3.626, 22.788], [4.368, 5.369, 23.071], [8.171, 1.871, 24.6], [9.618, 5.375, 23.084], [1.78, 3.624, 24.178], [11.048, 5.459, 17.639], [5.783, 0.114, 22.593], [2.136, 6.51, 16.609], [5.733, 5.363, 24.55], [2.416, 7.17, 20.408], [3.941, 6.972, 18.955], [5.612, 7.038, 20.429], [3.897, 5.39, 17.399], [5.729, 1.87, 24.547], [1.024, 7.2, 18.86], [4.406, 5.428, 21.025], [1.786, 7.125, 24.188], [1.78, 0.124, 24.182], [10.399, 3.627, 18.703], [4.369, 8.87, 23.076], [8.176, 5.368, 24.609], [9.613, 1.875, 23.074], [1.776, 5.309, 20.631], [10.986, 8.883, 24.569], [4.364, 1.871, 23.07], [7.679, 3.686, 17.4], [9.098, 0.218, 18.858], [9.578, 9.197, 21.031], [8.405, 4.03, 19.339], [3.598, 7.307, 13.494], [7.026, 3.619, 24.176], [3.5, 0.199, 20.338], [9.622, 8.875, 23.088], [3.254, 7.123, 22.793], [0.816, 3.574, 20.546], [1.878, 1.568, 20.037], [0.965, -0.387, 18.198], [3.428, 7.633, 11.222], [9.993, 5.374, 15.957], [7.257, 0.161, 20.466], [1.559, 2.032, 17.472], [5.555, 6.129, 14.192], [10.708, -0.072, 13.905], [3.396, 1.959, 11.06], [1.564, 6.159, 14.182], [7.573, 4.815, 14.714], [9.062, 7.165, 20.128], [8.196, 0.202, 14.013], [7.625, 9.398, 11.983], [1.527, 3.637, 15.048], [6.015, 0.173, 15.692], [5.64, 2.022, 17.207], [4.151, 9.671, 14.266], [10.13, 1.223, 16.069], [8.889, 6.666, 11.641], [1.94, 9.248, 20.448], [2.243, 4.353, 17.933], [9.517, 3.202, 14.666], [3.466, 2.004, 16.068], [5.666, 8.781, 17.466], [10.954, 8.861, 15.931]]}, "run_times": ["melt and quench of 2 cells with the learned potential PET-MAD, 64 runs (168 atoms): 3,206 to 5,577 s each on 4 vCPUs (AMD EPYC, Intel Xeon).", "r²SCAN relaxation, 128 runs (168 atoms): 98 to 1,326 s each on 16 vCPUs (AMD EPYC, Intel Xeon).", "HSE06 single point, 4 runs (168 atoms): 426 to 1,154 s each on 16 vCPUs (AMD EPYC, Intel Xeon)."]}